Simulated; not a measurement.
{"formula": "NpHCl5", "space_group": "C2/c", "property": "electric field gradients and quadrupole couplings", "method": {"name": "r²SCAN+rVV10", "program": "dft", "known_error": "In our tests on 74 crystals, none a known magnet or with a U, 83 quadrupole couplings lay typically 10% from the measured ones, but small ones can be far off, and in four salts with nearly degenerate d orbitals Fe's Mössbauer splittings were mostly 1.6 to 3 times too large."}, "notes": ["The gradients are for atoms at rest. Vzz is the tensor's principal value of largest size. A coupling is the size of eQVzz/h, for the isotope's tabulated quadrupole moment Q (Stone, IAEA, INDC(NDS)-0833, 2021). A site's number counts its element's sites in the structure's order.", "Spin–orbit coupling is left out, which can move the gradients at and beside Np. In our tests it moved some heavy elements' by next to nothing, and Bi's in Bi₂Se₃ by over half.", "The gradients are those of the magnetic state, whose order, uneven filling of the orbitals or slight distortion can give a site a gradient or an asymmetry that the structure's symmetry forbids. Where it makes a site's atoms differ, the largest is given. An NQR line leaves out the hyperfine field of that order, which would split it.", "Our tests had no ²H.", "The remaining notes are on the crystal's structure and ground state.", "A partly filled 5f shell has several states in r²SCAN, and a calculation can end in one that is up to 0.1 eV per atom above the lowest, with another gap and another ranking of the magnetic orders.", "The ground state's moments on neptunium are the spins alone, without the orbital moments that spin–orbit coupling brings. The real moments on neptunium, and their order, may be quite different, or they may vanish.", "r²SCAN puts the filled 5f levels of neptunium too high and the empty ones too low, so the real gap may be much wider than r²SCAN's, as it was by 1.5 to 2 eV in our tests of three dioxides.", "r²SCAN+rVV10 can choose the wrong magnetic order, or give one to a crystal that really has none."], "caution": "The crystal's structure or ground state is in some doubt; see the notes after the results.", "values": {"sites": {"Np": {"Vzz_1e21_V_per_m2": null}, "H": {"Vzz_1e21_V_per_m2": 0.59, "asymmetry": 0.09, "isotope": "2H", "quadrupole_coupling_size_MHz": 0.041, "highest_NQR_line_MHz": 0.032}, "Cl1": {"Vzz_1e21_V_per_m2": 6.53, "asymmetry": 0.38, "Vzz_axis": "at 27° to its shortest bond (to Np)", "isotope": "35Cl", "quadrupole_coupling_size_MHz": 12.9, "highest_NQR_line_MHz": 6.6}, "Cl2": {"Vzz_1e21_V_per_m2": 12.5, "asymmetry": 0.71, "Vzz_axis": "towards a neighbouring H", "isotope": "35Cl", "quadrupole_coupling_size_MHz": 24.6, "highest_NQR_line_MHz": 13.3}, "Cl3": {"Vzz_1e21_V_per_m2": 4.54, "asymmetry": 0.25, "Vzz_axis": "towards a neighbouring Np", "isotope": "35Cl", "quadrupole_coupling_size_MHz": 8.97, "highest_NQR_line_MHz": 4.53}}}, "structure": {"cell": {"a": 6.809, "b": 12.428, "c": 9.005, "beta": 107.03}, "sites": [["Np", "4c", 0.25, 0.25, 0], ["H", "4e", 0, 0.147, 0.25], ["Cl", "4e", 0, 0.6501, 0.25], ["Cl", "8f", 0.0559, 0.1427, 0.4303], ["Cl", "8f", 0.2065, 0.4024, 0.1672]], "relaxed_in": "r²SCAN+rVV10", "starting_structure": "a calculated one from the Alexandria database"}, "ground_state": {"method": "r²SCAN+rVV10", "program": "dft", "energy_above_hull_meV_per_atom": 56, "magnetic_order": "ferromagnetic", "kind_of_order_is_decided_in_this_method": false}, "notes_on_the_results": {"notes": ["In 10²¹ V/m², Vzz comes out as −27.9 (asymmetry 0.57) at Np. That isn't given as a value, since the f shell may be partly filled, and this calculation can't be relied on for which of its orbitals are filled.", "By Löwdin's projections, Cl1's p orbital along the axis of Vzz holds 1.68 electrons, and the two across it 1.82 each on average; Cl2's p orbital along the axis of Vzz holds 1.59 electrons, and the two across it 1.85 each on average; Cl3's p orbital along the axis of Vzz holds 1.68 electrons, and the two across it 1.80 each on average. These counts move charge from anions to cations, so they compare only between sites with like neighbours, and to about 0.03 electron. In our tests such counts followed large changes of a gradient, but not always those of about 10%.", "The remaining notes are on the crystal's structure and ground state.", "The magnetic order is undecided, since the lowest states are too close to rank with confidence."]}, "run_times": {"this_property": ["r²SCAN+rVV10 single point with electric field gradients (14 atoms, 192 k-points, spin-polarised): 7.7 min on 16 vCPUs (Intel Xeon).", "r²SCAN+rVV10 single point (14 atoms, 192 k-points, spin-polarised): 8.6 min on 16 vCPUs (Intel Xeon).", "Together these used 4.3 vCPU-hours."]}}